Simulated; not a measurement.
{"formula": "YCd4O(BO3)3", "space_group": "Cm", "property": "dielectric response", "method": {"name": "r²SCAN perturbation theory, at 0 K", "program": "dft", "known_error": "In our tests against measurements, in r²SCAN, electronic permittivities of main-group and closed-shell compounds were typically 4% too high (65 crystals)."}, "notes": ["The indices and the reflectance, at normal incidence, hold well below the gap and above the vibrations, and the polarisability is by Clausius and Mossotti's relation. A single permittivity is a mean over directions, and the single index and the reflectance follow from the mean electronic permittivity. The principal indices are listed lowest first, and the birefringence is their spread.", "Tensors have x along a and y in the plane of a and b, and a Born tensor is that of the atom at its site's listed position, with a row for each direction of the field. An element's sites are numbered in the structure's order.", "The listed frequencies are harmonic, at Γ and transverse, with each degenerate set given once. Stability away from Γ wasn't calculated.", "The remaining notes are on the crystal's structure and ground state.", "The gap in r²SCAN is typically 20 to 30% too narrow, by our tests."], "caution": "Some of these results are doubtful; see the notes after them.", "values": {"static_permittivity": null, "electronic_permittivity": 3.57, "ionic_permittivity": null, "refractive_index": 1.89, "principal_refractive_indices": [1.851, 1.892, 1.926], "birefringence": 0.075, "reflectance_below_the_gap": 0.095, "electronic_polarisability_Å3_per_formula_unit": 23.6, "static_permittivity_tensor": null, "electronic_permittivity_tensor": [[3.68, 0, 0.09], [0, 3.58, 0], [0.09, 0, 3.46]], "born_charges_e": [{"site": "Y", "mean": 3.84, "tensor": [[3.63, 0, -0.16], [0, 3.71, 0], [-0.09, 0, 4.18]]}, {"site": "Cd1", "mean": 2.44, "tensor": [[2.45, 0.14, 0], [0.12, 2.4, 0.02], [0.03, 0.03, 2.47]]}, {"site": "Cd2", "mean": 2.47, "tensor": [[2.52, 0.04, 0.03], [0.01, 2.45, 0.02], [-0.02, 0.03, 2.43]]}, {"site": "B1", "mean": 2.15, "tensor": [[2.76, 0, 0.73], [0, 3.15, 0], [0.61, 0, 0.53]]}, {"site": "B2", "mean": 2.03, "tensor": [[2.53, 0.55, 0.59], [0.32, 2.11, -0.9], [0.67, -0.88, 1.44]]}, {"site": "O1", "mean": -2.12, "tensor": [[-3.03, 0, -0.39], [0, -1.54, 0], [-0.34, 0, -1.81]]}, {"site": "O2", "mean": -2.32, "tensor": [[-2.41, 0, 0.03], [0, -2.02, 0], [-0.01, 0, -2.52]]}, {"site": "O3", "mean": -1.95, "tensor": [[-2.17, 0.36, 0.03], [0.25, -2.19, -0.24], [0, -0.19, -1.49]]}, {"site": "O4", "mean": -1.93, "tensor": [[-2.18, 0.22, -0.46], [0.33, -1.76, 0.11], [-0.51, 0.03, -1.83]]}, {"site": "O5", "mean": -1.92, "tensor": [[-1.91, -0.45, -0.19], [-0.37, -2.42, -0.11], [-0.14, -0.09, -1.43]]}, {"site": "O6", "mean": -1.91, "tensor": [[-1.7, -0.05, -0.1], [-0.01, -2.25, 0.59], [-0.12, 0.57, -1.78]]}], "infrared_active_frequencies_cm-1": [11, 67, 74, 83, 85, 100, 104, 123, 125, 129, 139, 175, 178, 192, 198, 208, 210, 217, 230, 236, 251, 256, 275, 275, 299, 304, 311, 314, 319, 344, 380, 381, 465, 578, 584, 591, 602, 615, 621, 716, 718, 725, 925, 929, 947, 1223, 1232, 1253, 1267, 1303, 1339], "permittivity_that_each_adds": null, "other_optical_frequencies_cm-1": [], "highest_polar_longitudinal_frequency_cm-1": 1351}, "structure": {"cell": {"a": 7.924, "b": 15.726, "c": 3.491, "beta": 99.99}, "sites": [["Y", "2a", 0.0006, 0, -0.0041], ["Cd", "4b", 0.1401, 0.3882, 0.3351], ["Cd", "4b", 0.2615, 0.184, 0.6337], ["B", "2a", 0.3693, 0, 0.7062], ["B", "4b", 0.4513, 0.3039, 0.0868], ["O", "2a", 0.195, 0, 0.5832], ["O", "2a", 0.8236, 0, 0.4231], ["O", "4b", 0.0879, 0.1417, 0.0681], ["O", "4b", 0.2901, 0.324, 0.8919], ["O", "4b", 0.4556, 0.0763, 0.7671], ["O", "4b", 0.476, 0.2323, 0.3129]], "relaxed_in": "r²SCAN", "starting_structure": "a measured one from the Crystallography Open Database"}, "ground_state": {"method": "r²SCAN", "program": "dft", "energy_above_hull_meV_per_atom": 5, "magnetic_order": "none"}, "notes_on_the_results": {"notes": ["The static permittivity is too unsure to count as a result. A polar vibration, at 11 cm⁻¹, is too near zero to tell whether the crystal would distort, since for such a vibration a real frequency under 25 cm⁻¹ can't be told from an imaginary one. As calculated, the static permittivity would be 12.8 along b, and from 9.46 to 13.0 in the plane of a and c, with a mean of 11.8. The polar vibrations' mean frequency, weighted by what each adds and taken over inverse squares, is only roughly 43 cm⁻¹.", "The lowest optical vibration's kinetic energy is 52% O, 33% Cd and 15% Y, and the highest one's 70% B and 30% O.", "The stiffness against its softest strain is too small, or too uncertain, to tell whether the structure is mechanically stable."]}, "run_times": {"this_property": ["r²SCAN DFPT Γ-point phonons, permittivity and Born charges with their ground state (18 atoms, 81 k-points, further k-points of its own for the field's response): 50 s on 16 vCPUs (AMD EPYC)."]}}